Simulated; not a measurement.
{"material": "amorphous Sn₄₅Zn₂₁Ga₂₀Zr₁₄ oxide", "nominal_atomic_percent": {"Ga": 7.43, "O": 62.83, "Sn": 16.73, "Zn": 7.81, "Zr": 5.2}, "how_its_cells_were_made": "The learned potential PET-MAD-S 1.6 cooled 6 melts of about 102 atoms (starting temperature 2900 to 3600 K) at 64 to 78 K/ps, with its pressure corrected to DFT's, to 45% of their starting temperature, and then to 300 K in a few ps. VASP, in r²SCAN+rVV10 without spin, then relaxed each glass's atoms and volume at 0 K. Springs kept the hot anions from pairing. So fast a quench leaves more disorder than a real glass has, and the composition may really crystallise or unmix.", "cell": "Number 4 of 6. One cell's values scatter about the glass's.", "atoms_in_the_cell": {"Ga": 8, "O": 64, "Sn": 17, "Zn": 8, "Zr": 5}, "structure": {"method": "A learned potential's quench, last relaxed in r²SCAN+rVV10 by our DFT code.", "cubic_cell_side_angstrom": 10.786, "positions_angstrom": {"Ga": [[1.64, 9.64, 8.91], [10.16, 0.68, 2.95], [10.55, 9.97, 6.7], [2.45, 3.37, 10.7], [10.43, 9.41, 0.3], [6.63, 2.07, 7.23], [7.67, 8.21, 0.17], [5.24, 1.88, 4.39]], "O": [[5.61, 3.31, 8.27], [5.61, 5.85, 2.25], [2.9, 5.73, 6.74], [9.12, 5.34, 8.83], [0.3, 4.09, 5.62], [3.71, 2.48, 3.43], [9.53, 9.29, 5.31], [5.59, 8.81, 7.69], [0.01, 3.06, 7.86], [6.06, 0.62, 3.22], [8.61, 4.74, 4.05], [2.16, 4.4, 9.2], [7.48, 6.26, 0.4], [9.89, 0.21, 10.33], [0.99, 6.24, 0.09], [2.98, 3.1, 7.05], [6.36, 5.5, 6.98], [1.52, 0.73, 8.7], [5.99, 7.78, 10.01], [0.66, 2.82, 0.08], [6.62, 9.14, 4.93], [2.73, 8.17, 8.5], [0.85, 10.46, 3.88], [4.1, 0.02, 7.76], [9.62, 7.07, 3.2], [9.78, 0.75, 7.32], [3.09, 6.01, 3.41], [8.69, 2.59, 9.82], [10.77, 8.92, 8.22], [6.9, 6.62, 4.38], [3.02, 0.11, 2.22], [0.72, 2.02, 2.83], [0.84, 6.36, 7.93], [3.99, 8.17, 5.5], [4.36, 10.1, 0.09], [1.48, 9.4, 10.75], [4.86, 5.13, 4.94], [6.34, 1.65, 0.83], [3.47, 7.2, 0.5], [5.49, 2.95, 5.92], [1.24, 1.6, 5.6], [6.34, 3.32, 3.55], [3.23, 4.58, 1.09], [7.41, 8.19, 2.04], [9.42, 6.48, 6.24], [8.04, 8.05, 7.79], [4.58, 8.57, 2.73], [7.24, 9.95, 10.57], [4.37, 5.76, 9.09], [8.09, 3.07, 6.39], [9.45, 8.0, 10.41], [6.52, 0.59, 6.13], [6.4, 0.99, 8.9], [0.92, 7.34, 5.01], [3.71, 2.07, 10.64], [9.91, 9.8, 2.07], [0.58, 4.9, 2.76], [8.94, 4.56, 1.39], [9.22, 1.24, 4.49], [3.82, 0.55, 5.19], [1.69, 9.81, 6.59], [1.57, 8.09, 2.33], [9.1, 1.81, 1.83], [6.26, 4.23, 10.64]], "Sn": [[8.24, 4.51, 10.3], [9.71, 7.15, 8.34], [10.48, 3.38, 1.78], [2.26, 1.12, 3.8], [10.51, 1.7, 9.26], [6.91, 4.5, 5.19], [1.39, 4.4, 7.34], [5.51, 2.47, 10.02], [5.1, 9.9, 6.11], [10.0, 2.34, 6.04], [2.62, 1.07, 6.97], [4.54, 4.55, 7.05], [1.95, 6.1, 1.81], [5.62, 9.87, 9.37], [2.43, 6.42, 9.52], [4.82, 6.94, 3.94], [3.1, 9.09, 1.33]], "Zn": [[7.34, 2.13, 2.5], [8.06, 0.88, 0.0], [4.66, 0.85, 1.52], [6.38, 7.07, 8.09], [7.95, 7.8, 5.79], [8.0, 10.64, 5.15], [4.2, 4.31, 3.04], [6.32, 9.49, 2.94]], "Zr": [[5.31, 6.08, 0.19], [2.27, 7.72, 6.46], [10.3, 5.71, 4.68], [0.07, 8.66, 3.61], [7.84, 6.22, 2.51]]}}, "density": {"method": "The volume that VASP's r²SCAN+rVV10 gave after the learned potential's quench.", "known_error": "It was 4% from the measured density (root mean square) in 45 oxide glasses and dense films.", "g_per_cm3": 6.06}, "thermal_conductivity": {"method": "Calculated by the harmonic theory of Allen and Feldman, in r²SCAN+rVV10 without spin, by our plane-wave PAW DFT code. That relaxed the cell's atoms again at its volume, to 0.003 eV/Å, and found its force constants by perturbation theory, at 500 eV and Γ. They were interpolated to 4×4×4 wavevectors, with the long-ranged forces of the Born charges. A mode's diffusivity sums its couplings to the others by the heat flux, and we gave that sum's delta function a Gaussian's standard deviation of 1 meV, which is four spacings of the lower half of the modes. The modes have Bose–Einstein statistics, and the structure is frozen at every temperature. Anharmonicity, the long free paths of sound waves, any electrons' heat and a film's interfaces are left out.", "known_error": "It usually reads low, and it failed its check on films. For about 55 bulk oxide glasses at room temperature, it gave a median 0.8 of the measured value, and 0.65 to 1.1 for eight in ten. About a quarter of those were measured as diffusivities, which we multiplied by our own heat capacities. For 19 oxide and nitride films the median was 0.8 too, but that range was 0.5 to 1.6, and it predicted the changes between one laboratory's films no better than assuming none. In–Zn and In–Ga–Zn oxides read 0.45 to 0.75, and no oxide of Hf or Zr could be checked. Other temperatures are nearly unchecked, and the cold values can be much lower still, as Si₃N₄'s was at 100 K.", "at_300_k_w_per_m_k": 0.895, "along_x_y_and_z_at_300_k_w_per_m_k": [0.859, 0.998, 0.827], "by_temperature_w_per_m_k": {"100 K": 0.469, "150 K": 0.639, "200 K": 0.757, "250 K": 0.838, "300 K": 0.895, "400 K": 0.964, "500 K": 1.0, "600 K": 1.02}}, "dielectric_response": {"method": "Perturbation theory in r²SCAN+rVV10 by our DFT code, on a shifted 2×2×2 mesh, with the ions' part from the harmonic modes at Γ. One soft mode can dominate that part in a cell.", "known_error": "These weren't themselves checked against measurements. In 356 oxide cells both constants were a median 2% above those of a method in VASP, whose static constant erred by about 25% against measured oxides. That one was 1.6 to 1.8 times too high for five of nine films with much La or Zr, and only 0.4 to 0.6 of the four highest measured constants, those of Nb₂O₅, SrTa₂O₆, LaLuO₃ and a bismuth borate.", "electronic_dielectric_constant": 4.2, "static_dielectric_constant": 16.6, "mean_born_charges_e": {"Ga": 2.99, "O": -2.16, "Sn": 4.16, "Zn": 2.23, "Zr": 5.11}}, "run_times": ["r²SCAN+rVV10 relaxation, perturbation theory with a field and Allen–Feldman sums in our DFT code (102 atoms): 668 s on 16 vCPUs (AMD EPYC)."]}